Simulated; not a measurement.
{"formula": "LuAg2", "space_group": "I4/mmm", "property": "cell", "units": {"volume": "Å³ per atom", "a": "Å", "c": "Å"}, "notes": ["A calculated cell leaves out zero-point and thermal expansion, unless its method names them.", "The starting structure is a calculated one from the Materials Project, with 3 atoms in the primitive cell.", "A method without structure_from relaxed the crystal itself. Its time sums all of its runs on this crystal, with any search of magnetic orders. A method with structure_from starts from that ground state, whose runs its time leaves out, and so does one with relaxed_again_from, which then relaxes the crystal by its own method. Runs on elements and free atoms, which many crystals share, are mostly left out too. Machines differ, so like runs' times can differ severalfold. K-points are counted before symmetry."], "calculated": {"learned potentials": [{"method": "MACE-MPA-0 (a learned potential that was trained on PBE), at its own relaxed structure and not DFT's", "program": "UPET 0.3.1; MACE 0.3.16; ASE 3.30", "calculation": "a look by learned potentials", "values": {"volume": 20.52}, "vCPU_hours": 0.25, "longest_run": "The learned potentials MACE-MPA-0, PET-MAD, PET-OMat and PET-OMATPES, relaxation in each (2 atoms): 32 s on 4 vCPUs (AMD EPYC)", "time_is_shared_with": ["PET-MAD", "PET-OMATPES", "PET-OMat"]}, {"method": "PET-MAD (a learned potential that was trained on r²SCAN), at its own relaxed structure and not DFT's", "program": "UPET 0.3.1; MACE 0.3.16; ASE 3.30", "calculation": "a look by learned potentials", "values": {"volume": 20.01}, "vCPU_hours": 0.25, "longest_run": "The learned potentials MACE-MPA-0, PET-MAD, PET-OMat and PET-OMATPES, relaxation in each (2 atoms): 32 s on 4 vCPUs (AMD EPYC)", "time_is_shared_with": ["PET-OMATPES", "PET-OMat", "MACE-MPA-0"]}, {"method": "PET-OMat (a learned potential that was trained on PBE), at its own relaxed structure and not DFT's", "program": "UPET 0.3.1; MACE 0.3.16; ASE 3.30", "calculation": "a look by learned potentials", "values": {"volume": 20.49}, "vCPU_hours": 0.25, "longest_run": "The learned potentials MACE-MPA-0, PET-MAD, PET-OMat and PET-OMATPES, relaxation in each (2 atoms): 32 s on 4 vCPUs (AMD EPYC)", "time_is_shared_with": ["PET-MAD", "PET-OMATPES", "MACE-MPA-0"]}, {"method": "PET-OMATPES (a learned potential that was trained on r²SCAN), at its own relaxed structure and not DFT's", "program": "UPET 0.3.1; MACE 0.3.16; ASE 3.30", "calculation": "a look by learned potentials", "values": {"volume": 19.99}, "vCPU_hours": 0.25, "longest_run": "The learned potentials MACE-MPA-0, PET-MAD, PET-OMat and PET-OMATPES, relaxation in each (2 atoms): 32 s on 4 vCPUs (AMD EPYC)", "time_is_shared_with": ["PET-MAD", "PET-OMat", "MACE-MPA-0"]}], "the local density approximation": [{"method": "LDA", "program": "our DFT code", "values": {"volume": 18.73, "a": 3.558, "c": 8.878}, "vCPU_hours": 0.073, "longest_run": "Our DFT code, LDA relaxation (3 atoms, 4,000 k-points, 6 steps): 25 s on 4 vCPUs (Intel Xeon)"}], "GGAs": [{"method": "AM05", "program": "VASP 6.6.1", "values": {"volume": 19.58, "a": 3.602, "c": 9.055}}, {"method": "BLYP", "program": "our DFT code", "values": {"volume": 21.87, "a": 3.766, "c": 9.25}, "vCPU_hours": 0.073, "longest_run": "Our DFT code, BLYP relaxation (3 atoms, 3,200 k-points, 7 steps): 27 s on 4 vCPUs (Intel Xeon)"}, {"method": "PBE", "program": "VASP 6.6.1", "values": {"volume": 20.73, "a": 3.676, "c": 9.203}}, {"method": "PBE", "program": "our DFT code", "values": {"volume": 20.68, "a": 3.676, "c": 9.183}, "vCPU_hours": 0.064, "longest_run": "Our DFT code, PBE relaxation (3 atoms, 3,888 k-points, 6 steps): 19 s on 4 vCPUs (AMD EPYC)"}, {"method": "PBEsol", "program": "our DFT code", "values": {"volume": 19.5, "a": 3.602, "c": 9.015}, "vCPU_hours": 0.061, "longest_run": "Our DFT code, PBEsol relaxation (3 atoms, 3,888 k-points, 7 steps): 15 s on 4 vCPUs (AMD EPYC)"}, {"method": "PBEsol", "program": "VASP 6.6.1", "values": {"volume": 19.54, "a": 3.603, "c": 9.03}}, {"method": "revPBE", "program": "our DFT code", "values": {"volume": 21.27, "a": 3.71, "c": 9.272}, "vCPU_hours": 0.06, "longest_run": "Our DFT code, revPBE relaxation (3 atoms, 3,888 k-points, 6 steps): 17 s on 4 vCPUs (AMD EPYC)"}, {"method": "RPBE", "program": "our DFT code", "values": {"volume": 21.51, "a": 3.724, "c": 9.308}, "vCPU_hours": 0.06, "longest_run": "Our DFT code, RPBE relaxation (3 atoms, 3,888 k-points, 6 steps): 17 s on 4 vCPUs (AMD EPYC)"}], "GGAs with dispersion forces": [{"method": "BEEF-vdW", "program": "VASP 6.6.1", "values": {"volume": 21.32, "a": 3.707, "c": 9.309}}, {"method": "optB86b-vdW", "program": "VASP 6.6.1", "values": {"volume": 19.93, "a": 3.63, "c": 9.076}}, {"method": "optB88-vdW", "program": "VASP 6.6.1", "values": {"volume": 20.36, "a": 3.662, "c": 9.106}}, {"method": "PBE+D3", "program": "our DFT code", "values": {"volume": 19.72, "a": 3.612, "c": 9.07}, "vCPU_hours": 0.066, "longest_run": "Our DFT code, PBE+D3 relaxation (3 atoms, 3,888 k-points, 6 steps): 18 s on 4 vCPUs (AMD EPYC)"}, {"method": "rev-vdW-DF2", "program": "VASP 6.6.1", "values": {"volume": 20.05, "a": 3.639, "c": 9.085}}, {"method": "revPBE+D3", "program": "our DFT code", "values": {"volume": 19.44, "a": 3.589, "c": 9.052}, "vCPU_hours": 0.072, "longest_run": "Our DFT code, revPBE+D3 relaxation (3 atoms, 4,000 k-points, 6 steps): 18 s on 4 vCPUs (AMD EPYC)"}, {"method": "rVV10", "program": "VASP 6.6.1", "values": {"volume": 20.89, "a": 3.685, "c": 9.231}}, {"method": "vdW-DF-cx", "program": "VASP 6.6.1", "values": {"volume": 19.58, "a": 3.606, "c": 9.037}}, {"method": "vdW-DF2", "program": "VASP 6.6.1", "values": {"volume": 22.6, "a": 3.8, "c": 9.389}}, {"method": "vdW-DF3-opt2", "program": "VASP 6.6.1", "values": {"volume": 19.95, "a": 3.633, "c": 9.071}}], "meta-GGAs": [{"method": "LAK", "program": "VASP 6.6.1", "values": {"volume": 21.64, "a": 3.713, "c": 9.42}}, {"method": "MS2", "program": "VASP 6.6.1", "values": {"volume": 19.67, "a": 3.606, "c": 9.079}}, {"method": "OFR2", "program": "VASP 6.6.1", "values": {"volume": 19.58, "a": 3.606, "c": 9.035}}, {"method": "r²SCAN", "program": "our DFT code", "values": {"volume": 20.06, "a": 3.634, "c": 9.112}, "vCPU_hours": 0.11, "longest_run": "Our DFT code, r²SCAN single point with band energies (3 atoms, 864 k-points, bands at 336 k-points): 15 s on 4 vCPUs (AMD EPYC)"}, {"method": "r²SCAN", "program": "VASP 6.6.1", "values": {"volume": 20.13, "a": 3.636, "c": 9.132}}, {"method": "r²SCAN", "program": "ABINIT 10.8.3", "values": {"volume": 20.1, "a": 3.631, "c": 9.147}}, {"method": "r²SCAN+D3", "program": "our DFT code", "values": {"volume": 19.63, "a": 3.605, "c": 9.062}, "vCPU_hours": 0.098, "longest_run": "Our DFT code, r²SCAN+D3 relaxation (3 atoms, 3,888 k-points, 5 steps): 11 s on 16 vCPUs (AMD EPYC)"}, {"method": "r²SCAN+D4", "program": "our DFT code", "values": {"volume": 19.84, "a": 3.62, "c": 9.086}, "vCPU_hours": 0.14, "longest_run": "Our DFT code, r²SCAN+D4 relaxation (3 atoms, 3,888 k-points, 5 steps): 21 s on 16 vCPUs (Intel Xeon)"}, {"method": "r²SCAN+rVV10", "program": "our DFT code", "values": {"volume": 19.7, "a": 3.61, "c": 9.07}, "vCPU_hours": 0.11, "longest_run": "Our DFT code, r²SCAN+rVV10 relaxation (3 atoms, 3,888 k-points, 5 steps): 12 s on 16 vCPUs (AMD EPYC)"}, {"method": "SCAN", "program": "VASP 6.6.1", "values": {"volume": 19.64, "a": 3.611, "c": 9.036}}], "hybrid functionals": [{"method": "B3LYP", "program": "our DFT code", "values": {"volume": 21.47, "a": 3.719, "c": 9.311}, "vCPU_hours": 1.0, "longest_run": "Our DFT code, B3LYP relaxation (3 atoms, 432 k-points, 5 steps): 3.4 min on 16 vCPUs (Intel Xeon)"}, {"method": "HSE06", "program": "our DFT code", "values": {"volume": 20.61, "a": 3.656, "c": 9.253}, "vCPU_hours": 1.3, "longest_run": "Our DFT code, HSE06 relaxation (3 atoms, 432 k-points, 5 steps): 4.5 min on 16 vCPUs (Intel Xeon)"}, {"method": "HSE06", "program": "VASP 6.6.1", "values": {"volume": 20.67, "a": 3.673, "c": 9.195}}, {"method": "HSE06+D3", "program": "our DFT code", "values": {"volume": 19.31, "a": 3.576, "c": 9.063}, "vCPU_hours": 1.2, "longest_run": "Our DFT code, HSE06+D3 relaxation (3 atoms, 432 k-points, 5 steps): 4.3 min on 16 vCPUs (Intel Xeon)"}, {"method": "HSEsol", "program": "our DFT code", "values": {"volume": 19.77, "a": 3.612, "c": 9.092}, "vCPU_hours": 0.51, "longest_run": "Our DFT code, HSEsol relaxation (3 atoms, 432 k-points, 4 steps): 88 s on 16 vCPUs (AMD EPYC)"}, {"method": "PBE0", "program": "our DFT code", "values": {"volume": 20.6, "a": 3.652, "c": 9.267}, "vCPU_hours": 0.72, "longest_run": "Our DFT code, PBE0 relaxation (3 atoms, 432 k-points, 5 steps): 2.2 min on 16 vCPUs (AMD EPYC)"}, {"method": "r²SCAN0", "program": "our DFT code", "values": {"volume": 20.2, "a": 3.635, "c": 9.172}, "vCPU_hours": 1.2, "longest_run": "Our DFT code, r²SCAN0 relaxation (3 atoms, 432 k-points, 4 steps): 3.9 min on 16 vCPUs (AMD EPYC)"}, {"method": "r²SCANh", "program": "our DFT code", "values": {"volume": 20.08, "a": 3.627, "c": 9.16}, "vCPU_hours": 1.2, "longest_run": "Our DFT code, r²SCANh relaxation (3 atoms, 432 k-points, 4 steps): 3.9 min on 16 vCPUs (Intel Xeon)"}]}, "without_a_value": [{"methods": ["revTPSS in VASP"], "why": "Our set-up doesn't run it."}, {"methods": ["r²SCAN-L in VASP"], "why": "Our set-up doesn't run it."}]}